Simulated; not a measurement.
{"formula": "SrIrPdGa2", "space_group": "I-4m2", "property": "orbital make-up of the electronic states", "method": {"name": "r²SCAN, with Löwdin's projections of the states", "program": "our DFT code", "known_error": "In our tests on 61 crystals, our DFT code and VASP agreed within 0.05 eV on a centre and 1 point on a share nine times in ten, but another choice of orbitals often changes a share by 10 to 60% of itself, and typically moves a centre by 0.1 eV, or by 0.3 for an early metal's d and 0.7 for a metal's p."}, "notes": ["Our DFT code projects the states on free atoms' orbitals, made orthogonal by Löwdin's method, and our own script averages over energy, so counts and shares are approximate.", "A shell's centre is the mean energy of the middle 80% of its filled states, over all its element's atoms, and its marks are the means around their 10% and 90% points. Its count includes its share of the bonds, so a formally empty shell has one too.", "Energies are from the Fermi level, and states are counted down to −12 eV, or −17 for Ga 4s and Ga 4p. A shell may have gaps between its marks, so its centre is a mean and needn't be a level. Weight in a distant band can pull a mark far out, and the centre too.", "Densities of states are of both spins, and are converged to about 5%, except beside narrow peaks and in dips. Those at the Fermi level are averaged over about 0.1 eV, so beside a steep edge they take in its tail.", "The rest of the states lies in shells that aren't named, such as most elements' outer s, or in no orbital, as between the atoms. Most metals' empty p shells aren't projected on, so their neighbours' counts and shares take in part of that weight.", "The empty d shell of Sr is projected on for the shares, and not for the counts.", "The d shell of Sr is wide enough to take in part of the neighbours' states, so its weight at the Fermi level can be too high.", "These states are calculated without spin–orbit coupling, which would split Ir 5d."], "structure": {"cell": {"a": 4.26, "c": 10.714}, "sites": [["Sr", "2a", 0, 0, 0], ["Ir", "2c", 0, 0.5, 0.25], ["Pd", "2d", 0, 0.5, 0.75], ["Ga", "4e", 0, 0, 0.3702]], "relaxed_in": "r²SCAN", "starting_structure": "a calculated one from the Alexandria database"}, "values": {"filled_shells": {"Ir 5d": {"electrons_per_atom": 8.2, "centre_eV": -2.55, "lower_mark_eV": -4.6, "upper_mark_eV": -1.2}, "Pd 4d": {"electrons_per_atom": 9.3, "centre_eV": -3.54, "lower_mark_eV": -5.0, "upper_mark_eV": -2.1}, "Ga 4s": {"electrons_per_atom": 1.3, "centre_eV": -6.72, "lower_mark_eV": -8.5, "upper_mark_eV": -1.9}, "Ga 4p": {"electrons_per_atom": 2.3, "centre_eV": -2.92, "lower_mark_eV": -5.8, "upper_mark_eV": -0.5}}, "states_at_the_fermi_level_per_eV_per_atom": 0.42, "mean_states_per_eV_per_atom_in_ranges_from_the_fermi_level": {"−1.5 to 0 eV": 0.39, "−0.3 to 0 eV": 0.59, "0 to 0.3 eV": 0.39, "0 to 1.5 eV": 0.46}, "shares_at_the_fermi_level_percent": {"Ga 4p": 39, "Ir 5d": 21, "Sr 4d": 20, "Pd 4d": 6, "Ga 4s": 6, "the rest": 8}, "states_at_the_fermi_level_per_eV_per_atom_of_its_element": {"Sr 4d": 0.43, "Ir 5d": 0.45, "Pd 4d": 0.13, "Ga 4s": 0.058, "Ga 4p": 0.41}}, "ground_state": {"method": "r²SCAN", "program": "our DFT code", "energy_above_hull_meV_per_atom": 30, "magnetic_order": "none"}, "notes_on_the_results": {"notes": ["Within 1.5 eV of the Fermi level the density of states, per eV and atom and averaged over about 0.1 eV, is highest (1.02) at the lower end of that range. Within 1.5 eV of the Fermi level it is lowest (0.16) at −0.60 eV."]}, "run_times": {"this_property": ["Our DFT code, r²SCAN single point with density of states, 2 runs (5 atoms, 9×9×9 k-mesh, 17×17×17 k-mesh for the density of states): 83 to 85 s each on 4 vCPUs (Intel Xeon).", "Of these, the runs added for the analysis of the shells (methods run: r²SCAN) used 5.7 vCPU-minutes.", "Of these, the runs added for the analysis of the Fermi level (methods run: r²SCAN) used 5.5 vCPU-minutes.", "A calculation may also rest on runs that weren't added for it."]}}